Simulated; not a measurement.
{"material": "amorphous Hf₇₄Mg₁₉Al₇ oxide", "nominal_atomic_percent": {"Al": 2.52, "Hf": 26.67, "Mg": 6.85, "O": 63.96}, "how_its_cells_were_made": "The learned potential PET-MAD-S 1.6 cooled 6 melts of about 100 atoms (starting temperature 4200 to 4500 K) at 92 to 98 K/ps, with its pressure corrected to DFT's, to 45% of their starting temperature, and then to 300 K in a few ps. VASP, in r²SCAN+rVV10 without spin, then relaxed each glass's atoms and volume at 0 K. Springs kept the hot anions from pairing. So fast a quench leaves more disorder than a real glass has, and the composition may really crystallise or unmix.", "cell": "Number 1 of 6. One cell's values scatter about the glass's.", "atoms_in_the_cell": {"Al": 2, "Hf": 27, "Mg": 7, "O": 64}, "structure": {"method": "A learned potential's quench, last relaxed in r²SCAN+rVV10 by our DFT code.", "cubic_cell_side_angstrom": 10.523, "positions_angstrom": {"Al": [[2.7, 6.68, 5.98], [0.02, 7.75, 7.3]], "Hf": [[0.83, 4.01, 8.3], [10.31, 5.61, 4.84], [6.77, 7.4, 9.93], [1.61, 9.01, 3.55], [3.45, 1.22, 6.06], [9.38, 0.31, 2.52], [7.09, 5.77, 3.77], [8.95, 3.01, 6.37], [3.88, 1.37, 3.06], [6.12, 0.08, 7.59], [5.73, 5.07, 6.67], [3.67, 6.05, 9.25], [4.11, 10.18, 0.34], [3.11, 9.11, 8.07], [6.76, 1.66, 0.68], [9.11, 3.54, 2.31], [7.67, 7.59, 6.74], [5.32, 4.63, 1.22], [3.48, 4.56, 3.8], [8.63, 10.02, 9.62], [1.06, 5.68, 2.02], [3.74, 2.74, 9.03], [9.04, 10.38, 5.7], [1.24, 8.91, 0.13], [0.73, 0.93, 8.29], [6.62, 9.29, 2.52], [8.17, 3.89, 9.44]], "Mg": [[4.84, 8.45, 5.21], [9.43, 7.59, 2.06], [4.22, 7.41, 2.01], [1.2, 2.15, 0.94], [9.61, 6.54, 9.84], [0.98, 1.61, 4.38], [6.7, 2.22, 4.42]], "O": [[4.43, 4.45, 8.04], [9.17, 6.97, 8.02], [0.96, 8.5, 8.57], [2.82, 2.65, 4.46], [4.4, 9.85, 6.53], [9.51, 10.41, 7.81], [3.75, 5.31, 5.61], [3.12, 7.98, 9.95], [0.5, 7.28, 3.49], [10.32, 1.53, 5.96], [7.54, 7.51, 2.7], [8.64, 8.17, 0.06], [7.47, 4.04, 7.5], [8.04, 10.09, 3.81], [2.68, 8.85, 1.76], [0.98, 6.71, 6.24], [9.75, 2.54, 8.27], [4.75, 1.49, 10.27], [6.32, 3.48, 10.38], [8.43, 6.2, 5.34], [2.3, 2.5, 7.34], [7.2, 0.93, 9.28], [4.84, 9.73, 8.96], [9.13, 3.7, 4.43], [3.03, 5.72, 2.05], [1.64, 2.51, 9.6], [7.18, 4.44, 2.23], [7.79, 5.72, 10.26], [5.13, 6.39, 0.24], [5.71, 8.77, 0.72], [0.03, 1.9, 2.64], [2.44, 10.41, 9.6], [4.84, 1.72, 7.51], [0.02, 10.24, 4.21], [9.98, 4.72, 9.51], [1.48, 4.87, 3.93], [7.77, 1.93, 2.71], [9.47, 5.57, 2.77], [8.66, 2.63, 0.45], [5.19, 5.83, 3.04], [1.86, 5.57, 8.82], [7.64, 1.45, 6.08], [5.06, 1.24, 4.72], [7.03, 9.42, 6.13], [0.01, 0.15, 10.17], [0.47, 7.04, 0.63], [9.52, 8.49, 6.06], [2.89, 7.94, 4.77], [3.56, 7.22, 7.42], [6.06, 6.83, 5.54], [6.27, 4.12, 4.97], [7.96, 10.45, 1.07], [2.58, 0.21, 4.26], [6.28, 6.58, 8.09], [1.98, 10.48, 6.98], [10.52, 4.38, 6.5], [5.43, 0.52, 1.94], [4.48, 3.24, 2.5], [0.47, 3.96, 1.37], [7.27, 8.92, 8.54], [5.01, 8.73, 3.35], [0.07, 9.33, 1.86], [2.7, 0.97, 1.5], [3.72, 4.25, 10.41]]}}, "density": {"method": "The volume that VASP's r²SCAN+rVV10 gave after the learned potential's quench.", "known_error": "It was 4% from the measured density (root mean square) in 45 oxide glasses and dense films.", "g_per_cm3": 8.65}, "thermal_conductivity": {"method": "Calculated by the harmonic theory of Allen and Feldman, in r²SCAN+rVV10 without spin, by our plane-wave PAW DFT code. That relaxed the cell's atoms again at its volume, to 0.003 eV/Å, and found its force constants by perturbation theory, at 500 eV and Γ. They were interpolated to 4×4×4 wavevectors, with the long-ranged forces of the Born charges. A mode's diffusivity sums its couplings to the others by the heat flux, and we gave that sum's delta function a Gaussian's standard deviation of 1.2 meV, which is four spacings of the lower half of the modes. The modes have Bose–Einstein statistics, and the structure is frozen at every temperature. Anharmonicity, the long free paths of sound waves, any electrons' heat and a film's interfaces are left out.", "known_error": "It usually reads low, and it failed its check on films. For about 55 bulk oxide glasses at room temperature, it gave a median 0.8 of the measured value, and 0.65 to 1.1 for eight in ten. About a quarter of those were measured as diffusivities, which we multiplied by our own heat capacities. For 19 oxide and nitride films the median was 0.8 too, but that range was 0.5 to 1.6, and it predicted the changes between one laboratory's films no better than assuming none. In–Zn and In–Ga–Zn oxides read 0.45 to 0.75, and no oxide of Hf or Zr could be checked. Other temperatures are nearly unchecked, and the cold values can be much lower still, as Si₃N₄'s was at 100 K.", "at_300_k_w_per_m_k": 0.905, "along_x_y_and_z_at_300_k_w_per_m_k": [0.868, 0.922, 0.924], "by_temperature_w_per_m_k": {"100 K": 0.41, "150 K": 0.592, "200 K": 0.732, "250 K": 0.833, "300 K": 0.905, "400 K": 0.993, "500 K": 1.04, "600 K": 1.07}}, "dielectric_response": {"method": "Perturbation theory in r²SCAN+rVV10 by our DFT code, on a shifted 2×2×2 mesh, with the ions' part from the harmonic modes at Γ. One soft mode can dominate that part in a cell.", "known_error": "These weren't themselves checked against measurements. In 356 oxide cells both constants were a median 2% above those of a method in VASP, whose static constant erred by about 25% against measured oxides. That one was 1.6 to 1.8 times too high for five of nine films with much La or Zr, and only 0.4 to 0.6 of the four highest measured constants, those of Nb₂O₅, SrTa₂O₆, LaLuO₃ and a bismuth borate.", "electronic_dielectric_constant": 4.2, "static_dielectric_constant": 18.1, "mean_born_charges_e": {"Al": 2.88, "Hf": 4.9, "Mg": 2.2, "O": -2.4}}, "run_times": ["r²SCAN+rVV10 relaxation, perturbation theory with a field and Allen–Feldman sums in our DFT code (100 atoms): 766 s on 16 vCPUs (AMD EPYC)."]}